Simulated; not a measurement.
{"formula": "VPt3", "space_group": "Pm-3m", "property": "magnetocrystalline anisotropy and orbital moments", "method": {"name": "r²SCAN with spin–orbit coupling, by second variation with a local stand-in for r²SCAN's exchange–correlation kernel in the spins' response", "program": "dft", "known_error": "We haven't tested its orbital moments against measurements."}, "notes": ["Orbital moments are means over a site's atoms, within atomic spheres, in second variation, and positive where parallel to the atom's spin.", "The finest k-mesh has 686 points, with 46 empty bands and a smearing of 0.1 eV.", "The remaining notes are on the crystal's structure and ground state.", "r²SCAN can give a metal moments that are too large, or that the real one lacks, and can choose the wrong order."], "values": {"anisotropy_constant_MJ_per_m3": null, "spin_magnetisation_T": 0.27, "orbital_moments_μB": {"spins along a": {"V": 0.017, "Pt": 0.045}}}, "measured": ["Measured: saturation moment per atom 0.025 μB (4.2 K, high-field magnetization to 150 kOe)."], "structure": {"cell": {"a": 3.899}, "sites": [["V", "1a", 0, 0, 0], ["Pt", "3c", 0, 0.5, 0.5]], "relaxed_in": "r²SCAN", "starting_structure": "a measured one from the Crystallography Open Database"}, "ground_state": {"method": "r²SCAN", "program": "dft", "energy_above_hull_meV_per_atom": 0, "magnetic_order": "ferromagnetic"}, "notes_on_the_results": {"notes": ["Spin–orbit coupling is added to the collinear state by second variation. In r²SCAN the spin moments within atomic spheres are V 1.68, Pt −0.13 μB.", "The crystal and its order are cubic, so to second order in the coupling no direction is favoured. The fourth-order constant that is left isn't calculated. In a metal it is usually some hundredths of a MJ/m³, but can be much more where an atom has a large orbital moment."]}, "run_times": {"this_property": ["r²SCAN single point with force-theorem magnetic anisotropy (4 atoms, 686 k-points, spin-polarised): 21 s on 4 vCPUs (Intel Xeon)."]}}